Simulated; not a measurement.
{"formula": "Ho2Ti2O5S2", "space_group": "I4/mmm", "property": "band gap", "method": {"name": "HSE06, without phonons or spin–orbit coupling", "program": "our DFT code", "known_error": "In our tests on six semiconductors with 4f electrons in the core, HSE06's gap was narrower than the measured one, mostly an edge of absorption, by 0.35 eV on average and by up to 0.6."}, "notes": ["Real 4f levels can lie within the gap, and absorb light below it.", "The remaining notes are on the crystal's structure and ground state.", "Ho is calculated as trivalent, with its 4f electrons held in the core, so their moment and levels are left out. Its PAW file is pslibrary's, regenerated with an added f projector that was set by agreement with VASP."], "structure": {"cell": {"a": 3.756, "c": 22.854}, "sites": [["Ho", "4e", 0, 0, 0.3336], ["Ti", "4e", 0, 0, 0.0787], ["O", "2a", 0, 0, 0], ["O", "8g", 0, 0.5, 0.1], ["S", "4e", 0, 0, 0.2051]], "relaxed_in": "r²SCAN", "starting_structure": "a calculated one, made by putting other elements into a structure from the Materials Project or the Crystallography Open Database and relaxing it with the learned potential PET-OMat"}, "values": {"band_gap_eV": 1.84, "gap_type": "direct", "valence_top_at": "Γ", "conduction_bottom_at": "Γ", "least_direct_gap_eV": 1.84}, "ground_state": {"method": "r²SCAN", "program": "our DFT code", "energy_above_hull_meV_per_atom": 0, "band_gap_eV": 1.03, "magnetic_order_without_4f_moments": "none"}, "run_times": {"this_property": ["Our DFT code, HSE06 single point with band energies (11 atoms, 147 k-points, bands at 1 k-point): 69 s on 16 vCPUs (Intel Xeon)."]}}